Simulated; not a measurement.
{"step": "CH3CH(CH3)NCH* → CH3CH(CH3)NC* + H*", "face": "Ni(111)", "about": "Part of a network of reactions for the thermal atomic layer deposition of Ni on itself. The slab was cut from the crystal at rev-vdW-DF2's lattice (a = 3.497 Å), and is 6.1 Å thick, with its lowest 50% of atoms held. It's a magnet in rev-vdW-DF2, with up to 0.7 μB on an atom, and the learned potentials that proposed its structures take no spin. In rev-vdW-DF2's tests of this slab with Cl, CO and an adatom, a finer k-mesh than the energies' moved an energy of adsorption by up to 0.01 eV (0.8%), a wider cell (where the site was the same) by 0.007 eV (0.4%), and more held layers by 0.01 eV (0.6%), where the percentages are of those energies' mean size. r²SCAN+rVV10 makes the clean slab a stronger magnet than rev-vdW-DF2 does (0.81 μB an atom against 0.65), and can stand apart on it: counted from CH₄ and H₂, it puts a C atom 0.48 eV higher, against at most 0.13 on the pure metals without spin.", "method": "Plane-wave PAW DFT in our DFT code. rev-vdW-DF2 made the structures and vibrations, from starts that learned potentials proposed, and r²SCAN+rVV10, optB88-vdW and RPBE are single points on those structures. optB88-vdW is close kin to rev-vdW-DF2, so their agreement shows little, and RPBE has no dispersion, so it binds large fragments too weakly. A star marks what is adsorbed. Each fragment is alone in its cell on a clean face, where a film that grows is crowded and rough. Energies are electronic, with no zero-point energy unless they say so. The slab is Ni64, with its lowest 32 atoms held, in a cell of 0.85 nm² by 25 Å, with a dipole correction. Its k-mesh is 2×2 shifted for structures and 3×3 shifted for energies, which are extrapolated from a Gaussian smearing of 0.2 eV. Each energy had a search for lower electronic states. rev-vdW-DF2's also tested for a magnet, and the other methods have spin only where it found one. Wavenumbers are with the slab held still, so by the reduced mass the stretch of a bond to one of its atoms is too low, by up to about half where that atom is much the lighter. Reactants and products are each at their lowest found, and apart, from runs that aren't among those timed here. Atoms count as bonded within 1.22 times the sum of their covalent radii plus 0.1 Å, and hollows of different stacking aren't told apart.", "search": "The learned potential PET-MAD began 18 scans and 40 guesses with the bonds half made, and refined the lowest, which it also tried at 24 other places. Another learned potential climbed from 32 copies of the lowest tops. DFT tried 4 of the lowest paths, and a lower one may exist. Moves between sites and conformers are taken to be faster than the step. One calculator jumped between all these structures, which is the likely cause of any warning on its trajectory's energy.", "known_errors": ["Against 15 barriers of small molecules on Ru, Rh, Ir and NiAl, derived from measurements (three are those of functionals that match molecular beams, one of them RPBE), the mean absolute error was 0.41 eV (46% of the mean size) in rev-vdW-DF2, 0.50 (55%) in r²SCAN+rVV10, 0.35 (39%) in optB88-vdW and 0.16 (18%) in RPBE. On average rev-vdW-DF2 put the 7 from the gas 0.56 eV (77%) too low, the 5 splittings on the surface 0.29 eV (31%) too low and the 3 recombinations 0.28 eV (22%) too high. In rev-vdW-DF2, 29 differences between them of over 0.2 eV (0.87 on average) were 58% off, and 86% had the right sign. So rev-vdW-DF2 missed our pass mark (0.2 eV and 25%, with differences under 50% off and 85% right in sign). RPBE met it. Trends between faces are barely tested. No measured case had a halogen, a precursor or a large ligand, or was on Mo or a silicide.", "A random 162 steps were searched again on PET-MAD alone, about three times as hard and from another seed. In rev-vdW-DF2 its top was over 0.1 eV lower (about 14% of a typical barrier) in 24, and that much higher in 11. Only 10 of the lower ones were converged saddles that lead to the products, and those were at most 0.5 eV lower.", "As a test of the program alone, VASP made r²SCAN+rVV10 single points on the same structures for 1099 steps of smaller fragments without spin. Its barriers differed from our DFT code's by a mean 0.004 eV (0.6% of their mean size), and by at most 0.03."], "outcome": "The top is a saddle that was converged on DFT's forces, with a negative curvature along its mode. DFT relaxations from its two sides gave the structures before and after it. Those could stop at 0.05 eV/Å, so either may be a shelf and no true minimum.", "top_above_the_reactants_eV": {"rev-vdW-DF2": 0.76, "r²SCAN+rVV10": 0.76, "optB88-vdW": 0.79, "RPBE": 0.65, "range": "0.14 eV, 19% of their mean size (0.03 eV without RPBE)"}, "reaction_energy_eV": {"rev-vdW-DF2": -0.18, "r²SCAN+rVV10": -0.02, "optB88-vdW": -0.19, "RPBE": -0.42, "range": "0.40 eV, 198% of their mean size (0.17 eV without RPBE)", "signs": "too near zero to tell"}, "rates": {"about": "By transition-state theory, at kT/h over the highest in free energy of the top and the two sides, with no tunnelling, diffusion or count of equivalent paths. Where two fragments meet, a constant is per site, and is to be multiplied by both coverages. The adsorbate's atoms vibrate harmonically on a rigid slab, with imaginary modes and those under 50 cm⁻¹ raised to that, which understates the entropy of what is loosely bound.", "°C": [200, 300, 400], "forward": {"rev-vdW-DF2_zero_point_change_to_the_top_eV": -0.16, "rev-vdW-DF2_prefactor_over_the_top_at_300_°C_per_s": "2.4e+13", "log10_rate_constant_per_s": {"rev-vdW-DF2": [6.9, 8.1, 9.0], "r²SCAN+rVV10": [6.8, 8.1, 8.9], "optB88-vdW": [6.6, 7.8, 8.7], "RPBE": [8.1, 9.1, 9.8], "range": [1.5, 1.3, 1.1], "range_without_RPBE": [0.3, 0.3, 0.3]}}, "backward": {"rev-vdW-DF2_zero_point_change_to_the_top_eV": -0.03, "rev-vdW-DF2_prefactor_over_the_top_at_300_°C_per_s": "3.5e+12", "log10_rate_constant_per_s": {"rev-vdW-DF2": [2.8, 4.5, 5.8], "r²SCAN+rVV10": [4.5, 5.9, 6.9], "optB88-vdW": [2.4, 4.2, 5.5], "RPBE": [1.5, 3.4, 4.8], "range": [3.0, 2.5, 2.1], "range_without_RPBE": [2.1, 1.7, 1.4]}}}, "in_rev-vdW-DF2": {"apart": {"CH3CH(CH3)NCH*": "C to 2 Ni; N to 2 Ni", "CH3CH(CH3)NC*": "C to 3 Ni", "H*": "H to 3 Ni"}, "along_the_path": {"before": {"eV_against_the_top_on_the_structures_mesh": -0.74, "parting_C1–H2_Å": 1.1, "bonded": "C to 2 Ni; N to 2 Ni"}, "top": {"eV_against_the_top_on_the_structures_mesh": 0.0, "parting_C1–H2_Å": 1.55, "bonded": "C to 3 Ni; H to 1 Ni; N to 1 Ni"}, "after": {"eV_against_the_top_on_the_structures_mesh": -0.92, "parting_C1–H2_Å": 2.94, "bonded": "C to 3 Ni; H to 3 Ni"}}, "at_the_top": {"bonds_to_the_slab_Å": {"C1–Ni(s)": [1.88, 1.88, 1.98], "H2–Ni(s)": [1.51], "N3–Ni(s)": [2.12]}, "own_bonds_Å": {"C1–N3": 1.28, "N3–C4": 1.47, "C4–C6": 1.52, "C4–C10": 1.53}, "bader_charge_e": -0.42, "bader_charges_e": {"C1": 0.31, "N3": -1.12, "C4": 0.34, "C6": 0.03, "C10": 0.03}, "work_function_eV": {"clean": 5.33, "with_it": 4.53}, "d_band_centre_of_the_bonded_atoms_when_clean_eV": -1.46, "moment_of_the_cell_μB": {"clean": 41.45, "with_it": 40.19}, "largest_move_of_a_slab_atom_Å": 0.13, "wavenumbers_cm-1": "724i 56 60 71 151 185 219 229 282 354 380 425 468 474 672 773 894 909 933 1087 1107 1147 1273 1305 1346 1365 1422 1427 1440 1450 1512 1814 2821 2915 2949 2989 3018 3020 3025", "structure_Å": "C1 0.00 0.00 1.29; H2 1.38 0.65 1.59; N3 -0.90 0.38 2.12; C4 -0.74 1.42 3.16; H5 -0.10 2.22 2.73; C6 -2.10 1.99 3.52; H7 -1.99 2.78 4.27; H8 -2.76 1.20 3.91; H9 -2.58 2.43 2.63; C10 -0.03 0.80 4.36; H11 -0.63 -0.03 4.78; H12 0.96 0.40 4.07; H13 0.12 1.56 5.14; Ni(s) -0.04 -1.43 0.07; Ni(s) -1.38 0.76 0.10; Ni(s) 1.24 0.73 0.08"}}, "run_times": ["a search for a fragment's poses with the learned potential PET-MAD (77 atoms): 997 s on 16 vCPUs (Intel Xeon).", "a search for a step's saddles with the learned potential PET-MAD (77 atoms): 855 s on 16 vCPUs (Intel Xeon).", "rev-vdW-DF2 search for a saddle and its ends in our DFT code, with the learned potential PET-MAD choosing the steps, 2 runs (77 atoms): 1,972 to 3,426 s each on 16 vCPUs (Intel Xeon).", "rev-vdW-DF2 relaxation of a slab in our DFT code (64 atoms): 78 s on 16 vCPUs (AMD EPYC).", "rev-vdW-DF2 single point on a slab in our DFT code, with a search for lower electronic states, 3 runs (64 to 77 atoms): 123 to 324 s each on 16 vCPUs (AMD EPYC, Intel Xeon).", "r²SCAN+rVV10 single point on a slab in our DFT code, with a search for lower electronic states, 2 runs (64 to 77 atoms): 586 to 859 s each on 16 vCPUs (AMD EPYC).", "optB88-vdW single point on a slab in our DFT code, with a search for lower electronic states, 2 runs (64 to 77 atoms): 244 to 463 s each on 16 vCPUs (AMD EPYC, Intel Xeon).", "RPBE single point on a slab in our DFT code, with a search for lower electronic states, 2 runs (64 to 77 atoms): 187 to 237 s each on 16 vCPUs (Intel Xeon).", "searches for saddles and their ends with a learned potential, and not DFT (77 atoms): 19 s on one shared H100.", "rev-vdW-DF2 force constants of an adsorbate by finite differences in our DFT code, 3 runs (77 atoms): 656 to 2,053 s each on 16 vCPUs (AMD EPYC, Intel Xeon)."]}